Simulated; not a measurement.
{"formula": "MnPdPt4As", "space_group": "P4/mmm", "property": "orbital make-up of the electronic states", "method": {"name": "r²SCAN, with Löwdin's projections of the states", "program": "our DFT code", "known_error": "In our tests on 61 crystals, our DFT code and VASP agreed within 0.05 eV on a centre and 1 point on a share nine times in ten, but another choice of orbitals often changes a share by 10 to 60% of itself, and typically moves a centre by 0.1 eV, or by 0.3 for an early metal's d and 0.7 for a metal's p."}, "notes": ["Our DFT code projects the states on free atoms' orbitals, made orthogonal by Löwdin's method, and our own script averages over energy, so counts and shares are approximate.", "A shell's centre is the mean energy of the middle 80% of its filled states, over all its element's atoms, and its marks are the means around their 10% and 90% points. Its count includes its share of the bonds, so a formally empty shell has one too.", "Energies are from the Fermi level, and states are counted down to −12 eV, or −17 for As 4s and As 4p. A shell may have gaps between its marks, so its centre is a mean and needn't be a level. Weight in a distant band can pull a mark far out, and the centre too.", "Densities of states are of both spins, and are converged to about 5%, except beside narrow peaks and in dips. Those at the Fermi level are averaged over about 0.1 eV, so beside a steep edge they take in its tail.", "The rest of the states lies in shells that aren't named, such as most elements' outer s, or in no orbital, as between the atoms. Most metals' empty p shells aren't projected on, so their neighbours' counts and shares take in part of that weight.", "These states are calculated without spin–orbit coupling, which would split Pt 5d.", "The remaining notes are on the crystal's structure and ground state.", "r²SCAN can give a metal moments that are too large, or that the real one lacks, and can choose the wrong order."], "structure": {"cell": {"a": 3.948, "c": 7.069}, "sites": [["Mn", "1a", 0, 0, 0], ["Pd", "1c", 0.5, 0.5, 0], ["Pt", "4i", 0, 0.5, 0.2777], ["As", "1d", 0.5, 0.5, 0.5]], "relaxed_in": "r²SCAN", "starting_structure": "a calculated one from the Open Quantum Materials Database"}, "values": {"filled_shells": {"Mn 3d": {"electrons_per_atom": 5.4, "centre_eV": -2.83, "lower_mark_eV": -4.8, "upper_mark_eV": -1.0}, "Pd 4d": {"electrons_per_atom": 9.3, "centre_eV": -2.85, "lower_mark_eV": -5.1, "upper_mark_eV": -0.9}, "Pt 5d": {"electrons_per_atom": 9.0, "centre_eV": -3.29, "lower_mark_eV": -5.7, "upper_mark_eV": -1.1}, "As 4s": {"electrons_per_atom": 1.6, "centre_eV": -12.65, "lower_mark_eV": -13.7, "upper_mark_eV": -4.1}, "As 4p": {"electrons_per_atom": 3.4, "centre_eV": -5.72, "lower_mark_eV": -7.7, "upper_mark_eV": -1.5}}, "states_at_the_fermi_level_per_eV_per_atom": 0.32, "mean_states_per_eV_per_atom_in_ranges_from_the_fermi_level": {"−1.5 to 0 eV": 0.98, "−0.3 to 0 eV": 0.44, "0 to 0.3 eV": 0.27, "0 to 1.5 eV": 0.3}, "shares_at_the_fermi_level_percent": {"Pt 5d": 52, "Pd 4d": 10, "As 4p": 10, "Mn 3d": 7, "As 4s": 2, "the rest": 20}, "states_at_the_fermi_level_per_eV_per_atom_of_its_element": {"Mn 3d": 0.16, "Pd 4d": 0.22, "Pt 5d": 0.29, "As 4s": 0.041, "As 4p": 0.22}}, "ground_state": {"method": "r²SCAN", "program": "our DFT code", "energy_above_hull_meV_per_atom": 17, "magnetic_order": "ferromagnetic"}, "notes_on_the_results": {"notes": ["Within 1.5 eV of the Fermi level the density of states, per eV and atom and averaged over about 0.1 eV, is highest (1.53) at the lower end of that range. Within 1.5 eV of the Fermi level it is lowest (0.15) at +0.55 eV."]}, "run_times": {"this_property": ["Our DFT code, r²SCAN single point with density of states (7 atoms, 405 k-points, 2,890-point k-mesh for the density of states, spin-polarised): 26 s on 16 vCPUs (AMD EPYC)."]}}